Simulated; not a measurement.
{"formula": "La3Ni2O7", "space_group": "Cmcm", "property": "surface energy and band edges", "of": {"face": "(1 0 0)", "termination": "O, with La at 0.50 Å beneath it as cut"}, "method": {"name": "r²SCAN on a slab", "program": "dft", "known_error": "Magnets with a gap are untested, and on ten faces of other crystals ionisation energies were on average 0.8 eV too low in r²SCAN and 0.4 eV off in HSE06, and up to 1.7 and 1.1 too low."}, "notes": ["The slab was started in the crystal's magnetic order, and no other was tried at the face.", "The band edges are the crystal's own, and leave out the face's states in the gap.", "The moments are sizes, for each element's outermost atoms, however deep those lie. Each is within a sphere whose radius is about 0.4 of its atom's shortest bond, so a change in that bond at the face changes the value by that alone.", "The cut breaks 13.6 La–O (2.36 to 2.42 Å) bonds per nm², for the two new faces together.", "The slab's atoms weren't shaken in DFT, so any distortion that orders the orbitals at the face may have been missed. In our tests with a U on six faces whose ions have a choice of orbitals, shaking lowered two surface energies, by 12 and 23%.", "The slab is bare and stoichiometric. A learned potential (PET-OMat) chose its cut and starting positions, from which r²SCAN relaxed it, with its middle held. A reconstruction may have been missed.", "The remaining notes are on the crystal's structure and ground state.", "r²SCAN can choose the wrong magnetic order, or give one to a crystal that really has none."], "caution": "Some of these results are doubtful; see the notes after them.", "structure": {"cell": {"a": 20.506, "b": 5.467, "c": 5.38}, "sites": [["La", "4c", 0, 0.2485, 0.25], ["La", "8g", 0.18, 0.2396, 0.25], ["Ni", "8g", 0.0962, 0.7466, 0.25], ["O", "4c", 0, 0.691, 0.25], ["O", "8e", 0.0871, 0, 0], ["O", "8e", 0.392, 0, 0], ["O", "8g", 0.2044, 0.7933, 0.25]], "relaxed_in": "r²SCAN", "starting_structure": "a measured one from the Crystallography Open Database", "slab": {"atoms": 144, "thickness_A": 30.8, "surface_cell": {"a": 7.67, "b": 7.67, "gamma": 89.1}}}, "values": {"surface_energy_J_per_m2": 0.99, "ionisation_energy_eV": 3.11, "electron_affinity_eV": 2.69, "gap_at_face_eV": 0.17, "empty_surface_states_below_conduction_bottom_eV": 0.25, "tensile_surface_stress_averaged_over_directions_N_per_m": 2.4, "outer_atoms_move_out_from_slab_middle_A": {"O": -0.05}, "moment_within_spheres_of_topmost_atoms_μB": {"Ni": 1.23}, "their_moment_within_spheres_in_the_crystal_μB": {"Ni": {"least": 1.07, "greatest": 1.39}}}, "ground_state": {"method": "r²SCAN", "program": "dft", "energy_above_hull_meV_per_atom": 0, "magnetic_order": "antiferromagnetic"}, "notes_on_the_results": {"notes": ["A calculation of the band edges in HSE06 failed.", "In r²SCAN+U (U = 2.4 eV on Ni) the crystal is a metal. Here it's relaxed and cut without the U, which our slabs keep only for closed shells, or for magnets with a clear gap. The slab's d or f electrons may still have settled in other orbitals than the crystal's, which isn't checked directly.", "The remaining notes are on the crystal's structure and ground state.", "A distortion to a lower symmetry strains the crystal by up to 0.3% and shifts atoms by up to 0.04 Å, which is averaged out in the structure that is given.", "Without a U, the gap in r²SCAN of a compound with moments on an open d shell can be several times too narrow."]}, "run_times": {"this_property": ["The learned potential PET-OMat, first guess at the structure, which DFT may not use (48 atoms): 12 s on 4 vCPUs (AMD EPYC).", "The learned potential PET-OMat, screening and relaxations of candidate slabs, 5 runs: from 11 s (at most 96 atoms) to 10 min (at most 200 atoms, 6 faces) on 16 vCPUs (AMD EPYC), summing to 25 min.", "r²SCAN relaxation in a fixed cell, 5 runs (spin-polarised, cell with vacuum): from 4.1 min (96 atoms, 6 k-points, 8 steps) to 12 min (144 atoms, 6 k-points, 10 steps) on 16 vCPUs (AMD EPYC), summing to 39 min.", "r²SCAN relaxation in a fixed cell (240 atoms, 6 k-points, spin-polarised, cell with vacuum, 9 steps): 16 min on 32 vCPUs (AMD EPYC).", "r²SCAN single point, 10 runs (spin-polarised): from 70 s (48 atoms, 4×4×4 k-mesh) to 6.5 min (144 atoms, 8 k-points, cell with vacuum) on 16 vCPUs (AMD EPYC), summing to 32 min.", "r²SCAN single point (240 atoms, 9 k-points, spin-polarised, cell with vacuum): 7.8 min on 32 vCPUs (AMD EPYC).", "r²SCAN single point with band energies, 4 runs (spin-polarised): from 15 s (24 atoms, 24 k-points, bands at 1 k-point) to 13 min (144 atoms, 8 k-points, bands at 17 k-points, cell with vacuum) on 16 vCPUs (AMD EPYC), summing to 26 min.", "r²SCAN single point with band energies (240 atoms, 9 k-points, bands at 14 k-points, spin-polarised, cell with vacuum): 14 min on 32 vCPUs (AMD EPYC).", "HSE06 single point with band energies (24 atoms, 24 k-points, bands at 6 k-points, spin-polarised): 2.4 min on 16 vCPUs (AMD EPYC).", "HSE06 single point, with its SCF unconverged, 3 runs (96 atoms, spin-polarised, cell with vacuum): from 28 min (9 k-points) to 1.8 h (6 k-points) on 32 vCPUs, summing to 2.8 h.", "HSE06 single point, unfinished (96 atoms, 9 k-points, spin-polarised, cell with vacuum): 13 h on 32 vCPUs (AMD EPYC).", "Together these used 542 vCPU-hours.", "These runs were for 3 cuts of its faces together."]}}